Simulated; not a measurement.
{"material": "amorphous Tb₀.₈Si₀.₂O₁.₆ on GaN", "family": "amorphous insulators on GaN and silicon carbide", "design": {"channel": "GaN", "host": "Tb", "guest": "Si", "share": 0.2, "nitrogen": 0}, "what": "one periodic stack of amorphous Tb₀.₈Si₀.₂O₁.₆ and GaN(0001), with two interfaces", "formula": "Ga120Tb32H18N120O73Si8", "method": "Quenched from the melt with the learned potential PET-MAD, and partly relaxed in r²SCAN (our DFT code) with the channel's inner planes held. The barriers use this stack's line-up, HSE06 edges for the channel, and dielectric-dependent PBE0 edges for the vibrating glass. The channel is two mirrored halves, whose backs are capped with hydrogen and face each other across a gap.", "check_against_measurements": {"summary": "Barriers for holes were compared with 18 photoemission values from three groups, mostly of simple oxides on GaN. A change of insulator within one group's values was 0.63 eV off, against 1.03 eV for predicting no change, but among the metal oxides alone it was hardly better than predicting no change. Barriers for electrons failed the same check (1.6 eV off, no better than no change), and oxynitrides, the interface's own dipole and the other properties are unchecked.", "properties": {"barrier for holes": {"bar": "missed, with an error in a change of 0.63 eV, where 0.5 was allowed and predicting no change gives 1.03", "least_change_taken_as_resolved": "0.65 eV"}}, "failed": {"barrier for electrons": "an error in a change of 1.63 eV, against a bar of 0.50 and 1.60 for predicting no change"}}, "known_limit": "Against 12 measured cases on GaN and SiC, ten of this method's conduction edges were within about 0.8 eV, as often high as low. MgO's was about 3 eV too low, and that of an oxide of Al and Ti 1.5 eV too high. So a change in the barrier for electrons between insulators was no better than predicting none. Where our DFT code holds a lanthanide's 4f shell in the core, it uses pslibrary's PAW files with an added f projector. That projector was set by agreement with VASP, so a repeat in VASP isn't wholly independent.", "caveats": ["The learned potential treated Tb as Y. DFT has Tb with its 4f shell in the core, so the edges leave out any 4f levels.", "By our own rule, a cell is partly crystallised if its cations' strongest Bragg peak is over half a perfect crystal's. Glassy ones have 0.15 to 0.4 of it, and some lie between.", "The hybrid's gaps of these glasses can miss those of real films by about 2 eV either way. Silica's is 9.9 eV against a measured 8.9 (Afanas'ev and Stesmans, 2000), and MgO's barriers on GaN are 2.3 eV for holes and 0.1 for electrons, against a measured 1.2 and 2.8 (Supardan and colleagues, 2019)."], "quench_ps": 13.8, "partly_crystallised": false, "strongest_bragg_peak_of_the_cations": 0.272, "barriers_ev": {"electrons": 1.381, "holes": 1.509}, "r2scan_gap_at_one_k_point_ev": 1.917, "largest_force_left_ev_angstrom": 0.118, "structure_from_learned_potential": {"lattice_angstrom": [[9.567, 5.524, 0.0], [-9.567, 5.524, 0.0], [0.0, 0.0, 45.636]], "sites_fractional": [["Ga", 0.0017, 0.5076, 0.6163], ["Ga", 0.1664, 0.8352, 0.6148], ["Ga", 0.0088, 0.0034, 0.6147], ["Ga", 0.1625, 0.3385, 0.6121], ["Ga", 0.3399, 0.6759, 0.6168], ["Ga", 0.3373, 0.176, 0.6163], ["Ga", 0.4983, 0.5042, 0.6147], ["Ga", 0.6703, 0.836, 0.6148], ["Ga", 0.5012, 0.0164, 0.6132], ["Ga", 0.674, 0.3408, 0.6151], ["Ga", 0.829, 0.6703, 0.6163], ["Ga", 0.8293, 0.1623, 0.6158], ["N", 0.1708, 0.6697, 0.6017], ["N", 0.3301, 0.0065, 0.6008], ["N", 0.171, 0.1728, 0.6006], ["N", 0.3331, 0.5077, 0.6006], ["N", 0.5049, 0.8447, 0.6021], ["N", 0.5038, 0.3385, 0.6016], ["N", 0.6641, 0.6691, 0.6003], ["N", 0.8387, 0.0013, 0.6012], ["N", 0.672, 0.1743, 0.5999], ["N", 0.8377, 0.5088, 0.6011], ["N", 0.9986, 0.8326, 0.601], ["N", 0.9916, 0.3355, 0.601], ["Ga", 0.1673, 0.6665, 0.5586], ["Ga", 0.3324, 0.0009, 0.558], ["Ga", 0.1676, 0.167, 0.5579], ["Ga", 0.3338, 0.5018, 0.558], ["Ga", 0.5005, 0.8345, 0.5585], ["Ga", 0.5004, 0.3337, 0.5585], ["Ga", 0.6667, 0.6669, 0.5579], ["Ga", 0.8342, 0.0003, 0.5582], ["Ga", 0.6681, 0.1681, 0.5577], ["Ga", 0.8343, 0.5015, 0.5584], ["Ga", 0.9993, 0.8325, 0.5583], ["Ga", 0.9977, 0.3336, 0.5582], ["N", 0.0, 0.5, 0.5439], ["N", 0.1667, 0.8333, 0.5439], ["N", 0.0, 0.0, 0.5439], ["N", 0.1667, 0.3333, 0.5439], ["N", 0.3333, 0.6667, 0.5439], ["N", 0.3333, 0.1667, 0.5439], ["N", 0.5, 0.5, 0.5439], ["N", 0.6667, 0.8333, 0.5439], ["N", 0.5, 0.0, 0.5439], ["N", 0.6667, 0.3333, 0.5439], ["N", 0.8333, 0.6667, 0.5439], ["N", 0.8333, 0.1667, 0.5439], ["Ga", 0.0, 0.5, 0.501], ["Ga", 0.1667, 0.8333, 0.501], ["Ga", 0.0, 0.0, 0.501], ["Ga", 0.1667, 0.3333, 0.501], ["Ga", 0.3333, 0.6667, 0.501], ["Ga", 0.3333, 0.1667, 0.501], ["Ga", 0.5, 0.5, 0.501], ["Ga", 0.6667, 0.8333, 0.501], ["Ga", 0.5, 0.0, 0.501], ["Ga", 0.6667, 0.3333, 0.501], ["Ga", 0.8333, 0.6667, 0.501], ["Ga", 0.8333, 0.1667, 0.501], ["N", 0.1667, 0.6667, 0.487], ["N", 0.3333, 1.0, 0.487], ["N", 0.1667, 0.1667, 0.487], ["N", 0.3333, 0.5, 0.487], ["N", 0.5, 0.8333, 0.487], ["N", 0.5, 0.3333, 0.487], ["N", 0.6667, 0.6667, 0.487], ["N", 0.8333, 1.0, 0.487], ["N", 0.6667, 0.1667, 0.487], ["N", 0.8333, 0.5, 0.487], ["N", 0.0, 0.8333, 0.487], ["N", 1.0, 0.3333, 0.487], ["Ga", 0.1667, 0.6667, 0.4441], ["Ga", 0.3333, 1.0, 0.4441], ["Ga", 0.1667, 0.1667, 0.4441], ["Ga", 0.3333, 0.5, 0.4441], ["Ga", 0.5, 0.8333, 0.4441], ["Ga", 0.5, 0.3333, 0.4441], ["Ga", 0.6667, 0.6667, 0.4441], ["Ga", 0.8333, 1.0, 0.4441], ["Ga", 0.6667, 0.1667, 0.4441], ["Ga", 0.8333, 0.5, 0.4441], ["Ga", 0.0, 0.8333, 0.4441], ["Ga", 1.0, 0.3333, 0.4441], ["N", 0.0, 0.5, 0.4301], ["N", 0.1667, 0.8333, 0.4301], ["N", 0.0, 0.0, 0.4301], ["N", 0.1667, 0.3333, 0.4301], ["N", 0.3333, 0.6667, 0.4301], ["N", 0.3333, 0.1667, 0.4301], ["N", 0.5, 0.5, 0.4301], ["N", 0.6667, 0.8333, 0.4301], ["N", 0.5, 0.0, 0.4301], ["N", 0.6667, 0.3333, 0.4301], ["N", 0.8333, 0.6667, 0.4301], ["N", 0.8333, 0.1667, 0.4301], ["Ga", 0.0, 0.5, 0.3872], ["Ga", 0.1667, 0.8333, 0.3872], ["Ga", 0.0, 0.0, 0.3872], ["Ga", 0.1667, 0.3333, 0.3872], ["Ga", 0.3333, 0.6667, 0.3872], ["Ga", 0.3333, 0.1667, 0.3872], ["Ga", 0.5, 0.5, 0.3872], ["Ga", 0.6667, 0.8333, 0.3872], ["Ga", 0.5, 0.0, 0.3872], ["Ga", 0.6667, 0.3333, 0.3872], ["Ga", 0.8333, 0.6667, 0.3872], ["Ga", 0.8333, 0.1667, 0.3872], ["N", 0.1667, 0.6667, 0.3731], ["N", 0.3333, 1.0, 0.3731], ["N", 0.1667, 0.1667, 0.3731], ["N", 0.3333, 0.5, 0.3731], ["N", 0.5, 0.8333, 0.3731], ["N", 0.5, 0.3333, 0.3731], ["N", 0.6667, 0.6667, 0.3731], ["N", 0.8333, 1.0, 0.3731], ["N", 0.6667, 0.1667, 0.3731], ["N", 0.8333, 0.5, 0.3731], ["N", 0.0, 0.8333, 0.3731], ["N", 1.0, 0.3333, 0.3731], ["H", 0.3333, 1.0, 0.3508], ["H", 0.1667, 0.1667, 0.3508], ["H", 0.3333, 0.5, 0.3508], ["H", 0.5, 0.8333, 0.3508], ["H", 0.6667, 0.6667, 0.3508], ["H", 0.6667, 0.1667, 0.3508], ["H", 0.8333, 0.5, 0.3508], ["H", 0.0, 0.8333, 0.3508], ["H", 1.0, 0.3333, 0.3508], ["Ga", 0.9991, 0.4898, 0.9974], ["Ga", 0.1604, 0.8283, 0.9975], ["Ga", 0.9942, 0.9928, 0.9997], ["Ga", 0.1703, 0.3325, 0.9976], ["Ga", 0.332, 0.6638, 0.0087], ["Ga", 0.3303, 0.1617, 0.0017], ["Ga", 0.5026, 0.4935, 0.0024], ["Ga", 0.6645, 0.8302, 0.0006], ["Ga", 0.4942, 0.9941, 0.9992], ["Ga", 0.6627, 0.3256, 0.0001], ["Ga", 0.8324, 0.6602, 0.9999], ["Ga", 0.8366, 0.1642, 0.9989], ["N", 0.1626, 0.662, 0.0132], ["N", 0.3278, 0.9928, 0.0136], ["N", 0.1631, 0.1635, 0.0134], ["N", 0.3354, 0.4975, 0.0146], ["N", 0.4985, 0.8309, 0.0154], ["N", 0.4977, 0.3262, 0.0162], ["N", 0.6664, 0.6634, 0.0143], ["N", 0.8308, 0.9967, 0.0144], ["N", 0.6652, 0.1593, 0.0132], ["N", 0.8331, 0.492, 0.0132], ["N", 0.998, 0.8276, 0.0143], ["N", 0.0033, 0.3296, 0.0135], ["Ga", 0.1634, 0.6663, 0.0571], ["Ga", 0.3324, 0.9986, 0.0565], ["Ga", 0.1657, 0.1663, 0.0563], ["Ga", 0.3331, 0.4973, 0.0579], ["Ga", 0.502, 0.8353, 0.058], ["Ga", 0.5001, 0.3319, 0.0578], ["Ga", 0.6675, 0.6668, 0.0569], ["Ga", 0.8338, 0.0004, 0.0567], ["Ga", 0.667, 0.1658, 0.0562], ["Ga", 0.8333, 0.4988, 0.0561], ["Ga", 1.0, 0.8329, 0.0566], ["Ga", 0.0004, 0.3329, 0.0561], ["N", 0.0, 0.5, 0.0709], ["N", 0.1667, 0.8333, 0.0709], ["N", 0.0, 0.0, 0.0709], ["N", 0.1667, 0.3333, 0.0709], ["N", 0.3333, 0.6667, 0.0709], ["N", 0.3333, 0.1667, 0.0709], ["N", 0.5, 0.5, 0.0709], ["N", 0.6667, 0.8333, 0.0709], ["N", 0.5, 0.0, 0.0709], ["N", 0.6667, 0.3333, 0.0709], ["N", 0.8333, 0.6667, 0.0709], ["N", 0.8333, 0.1667, 0.0709], ["Ga", 0.0, 0.5, 0.1138], ["Ga", 0.1667, 0.8333, 0.1138], ["Ga", 0.0, 0.0, 0.1138], ["Ga", 0.1667, 0.3333, 0.1138], ["Ga", 0.3333, 0.6667, 0.1138], ["Ga", 0.3333, 0.1667, 0.1138], ["Ga", 0.5, 0.5, 0.1138], ["Ga", 0.6667, 0.8333, 0.1138], ["Ga", 0.5, 0.0, 0.1138], ["Ga", 0.6667, 0.3333, 0.1138], ["Ga", 0.8333, 0.6667, 0.1138], ["Ga", 0.8333, 0.1667, 0.1138], ["N", 0.1667, 0.6667, 0.1278], ["N", 0.3333, 1.0, 0.1278], ["N", 0.1667, 0.1667, 0.1278], ["N", 0.3333, 0.5, 0.1278], ["N", 0.5, 0.8333, 0.1278], ["N", 0.5, 0.3333, 0.1278], ["N", 0.6667, 0.6667, 0.1278], ["N", 0.8333, 1.0, 0.1278], ["N", 0.6667, 0.1667, 0.1278], ["N", 0.8333, 0.5, 0.1278], ["N", 0.0, 0.8333, 0.1278], ["N", 1.0, 0.3333, 0.1278], ["Ga", 0.1667, 0.6667, 0.1707], ["Ga", 0.3333, 1.0, 0.1707], ["Ga", 0.1667, 0.1667, 0.1707], ["Ga", 0.3333, 0.5, 0.1707], ["Ga", 0.5, 0.8333, 0.1707], ["Ga", 0.5, 0.3333, 0.1707], ["Ga", 0.6667, 0.6667, 0.1707], ["Ga", 0.8333, 1.0, 0.1707], ["Ga", 0.6667, 0.1667, 0.1707], ["Ga", 0.8333, 0.5, 0.1707], ["Ga", 0.0, 0.8333, 0.1707], ["Ga", 1.0, 0.3333, 0.1707], ["N", 0.0, 0.5, 0.1848], ["N", 0.1667, 0.8333, 0.1848], ["N", 0.0, 0.0, 0.1848], ["N", 0.1667, 0.3333, 0.1848], ["N", 0.3333, 0.6667, 0.1848], ["N", 0.3333, 0.1667, 0.1848], ["N", 0.5, 0.5, 0.1848], ["N", 0.6667, 0.8333, 0.1848], ["N", 0.5, 0.0, 0.1848], ["N", 0.6667, 0.3333, 0.1848], ["N", 0.8333, 0.6667, 0.1848], ["N", 0.8333, 0.1667, 0.1848], ["Ga", 0.0, 0.5, 0.2276], ["Ga", 0.1667, 0.8333, 0.2276], ["Ga", 0.0, 0.0, 0.2276], ["Ga", 0.1667, 0.3333, 0.2276], ["Ga", 0.3333, 0.6667, 0.2276], ["Ga", 0.3333, 0.1667, 0.2276], ["Ga", 0.5, 0.5, 0.2276], ["Ga", 0.6667, 0.8333, 0.2276], ["Ga", 0.5, 0.0, 0.2276], ["Ga", 0.6667, 0.3333, 0.2276], ["Ga", 0.8333, 0.6667, 0.2276], ["Ga", 0.8333, 0.1667, 0.2276], ["N", 0.1667, 0.6667, 0.2417], ["N", 0.3333, 1.0, 0.2417], ["N", 0.1667, 0.1667, 0.2417], ["N", 0.3333, 0.5, 0.2417], ["N", 0.5, 0.8333, 0.2417], ["N", 0.5, 0.3333, 0.2417], ["N", 0.6667, 0.6667, 0.2417], ["N", 0.8333, 1.0, 0.2417], ["N", 0.6667, 0.1667, 0.2417], ["N", 0.8333, 0.5, 0.2417], ["N", 0.0, 0.8333, 0.2417], ["N", 1.0, 0.3333, 0.2417], ["H", 0.3333, 1.0, 0.264], ["H", 0.1667, 0.1667, 0.264], ["H", 0.3333, 0.5, 0.264], ["H", 0.5, 0.8333, 0.264], ["H", 0.6667, 0.6667, 0.264], ["H", 0.6667, 0.1667, 0.264], ["H", 0.8333, 0.5, 0.264], ["H", 0.0, 0.8333, 0.264], ["H", 1.0, 0.3333, 0.264], ["O", 0.0366, 0.9977, 0.6549], ["O", 0.9737, 0.8459, 0.9021], ["O", 0.2135, 0.7455, 0.8348], ["O", 0.3665, 0.7176, 0.6577], ["O", 0.0608, 0.1374, 0.9043], ["O", 0.2849, 0.9775, 0.9003], ["Tb", 0.6199, 0.6481, 0.6858], ["Tb", 0.1485, 0.035, 0.9293], ["O", 0.3465, 0.1962, 0.6587], ["Tb", 0.4073, 0.9535, 0.7493], ["O", 0.1987, 0.4381, 0.7586], ["O", 0.0128, 0.4829, 0.9575], ["Tb", 0.0326, 0.3004, 0.9261], ["O", 0.777, 0.638, 0.8028], ["O", 0.4733, 0.9555, 0.9599], ["O", 0.1192, 0.4541, 0.8272], ["O", 0.8838, 0.5909, 0.8525], ["Tb", 0.1079, 0.8214, 0.8688], ["O", 0.6825, 0.6549, 0.8505], ["Tb", 0.2303, 0.5836, 0.8681], ["Tb", 0.8062, 0.0562, 0.8038], ["O", 0.1812, 0.4866, 0.7022], ["O", 0.0839, 0.9677, 0.7266], ["Si", 0.4868, 0.311, 0.9487], ["Tb", 0.4317, 0.1298, 0.8658], ["Tb", 0.1234, 0.9991, 0.8054], ["O", 0.4085, 0.7222, 0.9058], ["Tb", 0.1807, 0.5931, 0.789], ["O", 0.6106, 0.4513, 0.7038], ["O", 0.8285, 0.6507, 0.96], ["Si", 0.7173, 0.9534, 0.7467], ["O", 0.4947, 0.4545, 0.9628], ["O", 0.8798, 0.074, 0.7548], ["O", 0.8021, 0.2499, 0.8], ["O", 0.6775, 0.3033, 0.8591], ["O", 0.2916, 0.6944, 0.7398], ["O", 0.4734, 0.5065, 0.6546], ["O", 0.8259, 0.7771, 0.712], ["O", 0.6882, 0.8396, 0.7719], ["Tb", 0.2023, 0.0019, 0.6821], ["Tb", 0.6176, 0.4657, 0.879], ["Si", 0.8562, 0.6003, 0.7771], ["O", 0.3075, 0.2477, 0.7186], ["O", 0.8947, 0.3003, 0.8833], ["O", 0.9503, 0.7546, 0.7619], ["Tb", 0.3111, 0.8333, 0.9272], ["O", 0.6203, 0.1394, 0.903], ["Si", 0.3494, 0.8688, 0.8166], ["O", 0.6722, 0.9101, 0.7129], ["O", 0.9626, 0.5546, 0.7914], ["O", 0.9799, 0.9702, 0.9602], ["O", 0.136, 0.3357, 0.6511], ["O", 0.0072, 0.5243, 0.6585], ["Tb", 0.2949, 0.3628, 0.68], ["Tb", 0.489, 0.3878, 0.7469], ["O", 0.7705, 0.428, 0.9081], ["Tb", 0.3064, 0.3597, 0.8213], ["Tb", 0.1153, 0.1888, 0.7437], ["O", 0.7526, 0.9338, 0.9019], ["Tb", 0.9311, 0.0071, 0.8691], ["O", 0.2357, 0.1997, 0.7849], ["O", 0.6718, 0.8337, 0.6562], ["O", 0.6163, 0.298, 0.961], ["O", 0.1736, 0.8343, 0.6549], ["O", 0.6059, 0.6258, 0.9072], ["O", 0.1477, 0.8128, 0.9572], ["Si", 0.8273, 0.6825, 0.8364], ["O", 0.0013, 0.1068, 0.8246], ["Tb", 0.5829, 0.769, 0.8751], ["O", 0.6524, 0.8328, 0.9609], ["Tb", 0.5378, 0.9142, 0.6742], ["O", 0.364, 0.9348, 0.703], ["O", 0.2033, 0.3661, 0.9583], ["O", 0.2193, 0.0289, 0.846], ["Tb", 0.8317, 0.5301, 0.6849], ["O", 0.7073, 0.903, 0.8377], ["Si", 0.9682, 0.8021, 0.7272], ["O", 0.8134, 0.1248, 0.6568], ["O", 0.4345, 0.3267, 0.852], ["O", 0.1286, 0.6736, 0.8985], ["O", 0.4604, 0.9843, 0.838], ["O", 0.4143, 0.6064, 0.8446], ["Tb", 0.5666, 0.6953, 0.8066], ["O", 0.6291, 0.0296, 0.7578], ["Tb", 0.8745, 0.984, 0.6816], ["Tb", 0.9542, 0.6014, 0.9312], ["O", 0.7338, 0.4733, 0.7594], ["O", 0.0238, 0.1828, 0.7019], ["O", 0.2811, 0.9228, 0.7905], ["O", 0.8093, 0.331, 0.7095], ["O", 0.7, 0.3549, 0.655], ["Tb", 0.7933, 0.7962, 0.9339], ["O", 0.2135, 0.4341, 0.8991], ["O", 0.8479, 0.17, 0.9585], ["O", 0.3393, 0.1735, 0.9606], ["O", 0.0242, 0.7099, 0.7102], ["O", 0.5132, 0.0655, 0.6528], ["Tb", 0.5414, 0.2337, 0.6855], ["O", 0.426, 0.5481, 0.7213], ["O", 0.7934, 0.6597, 0.6561], ["O", 0.5189, 0.1934, 0.7418], ["O", 0.4625, 0.4867, 0.7893], ["Si", 0.7436, 0.2872, 0.8904], ["Tb", 0.6682, 0.0195, 0.9357], ["Tb", 0.1938, 0.6924, 0.6852], ["O", 0.4608, 0.3261, 0.9143], ["Tb", 0.3902, 0.5133, 0.9268], ["O", 0.9518, 0.8425, 0.8379], ["Tb", 0.9649, 0.3185, 0.6793], ["Tb", 0.8929, 0.3994, 0.8335], ["O", 0.4041, 0.7789, 0.7972], ["Tb", 0.7367, 0.2704, 0.7536], ["Si", 0.2812, 0.5452, 0.7311]]}, "structure_after_r2scan": {"lattice_angstrom": [[9.567, 5.524, 0.0], [-9.567, 5.524, 0.0], [0.0, 0.0, 45.636]], "sites_fractional": [["Ga", 0.0009, 0.5072, 0.616], ["Ga", 0.166, 0.8347, 0.6146], ["Ga", 0.0076, 0.0021, 0.6147], ["Ga", 0.1628, 0.3388, 0.6115], ["Ga", 0.3394, 0.6742, 0.6163], ["Ga", 0.337, 0.1752, 0.6157], ["Ga", 0.498, 0.5035, 0.6145], ["Ga", 0.6706, 0.8352, 0.6148], ["Ga", 0.5005, 0.0156, 0.6131], ["Ga", 0.6735, 0.34, 0.6153], ["Ga", 0.8276, 0.6687, 0.6164], ["Ga", 0.8288, 0.1607, 0.6156], ["N", 0.1705, 0.6692, 0.6015], ["N", 0.3298, 0.0057, 0.6005], ["N", 0.17, 0.172, 0.6006], ["N", 0.3336, 0.5073, 0.6001], ["N", 0.5052, 0.8444, 0.6021], ["N", 0.504, 0.3381, 0.6014], ["N", 0.6638, 0.6686, 0.6002], ["N", 0.8385, 0.0006, 0.6011], ["N", 0.6717, 0.1735, 0.6], ["N", 0.8369, 0.508, 0.6011], ["N", 0.9978, 0.8316, 0.601], ["N", 0.9905, 0.3348, 0.6009], ["Ga", 0.1672, 0.6665, 0.5585], ["Ga", 0.3324, 0.0008, 0.5579], ["Ga", 0.1674, 0.1668, 0.5579], ["Ga", 0.3341, 0.5019, 0.5578], ["Ga", 0.5008, 0.8346, 0.5586], ["Ga", 0.5007, 0.3338, 0.5584], ["Ga", 0.6667, 0.6668, 0.5579], ["Ga", 0.8342, 0.0002, 0.5582], ["Ga", 0.6682, 0.1682, 0.5578], ["Ga", 0.8341, 0.5015, 0.5585], ["Ga", 0.999, 0.8323, 0.5583], ["Ga", 0.9973, 0.3336, 0.5581], ["N", 0.0, 0.5, 0.5439], ["N", 0.1667, 0.8333, 0.5439], ["N", 0.0, 0.0, 0.5439], ["N", 0.1667, 0.3333, 0.5439], ["N", 0.3333, 0.6667, 0.5439], ["N", 0.3333, 0.1667, 0.5439], ["N", 0.5, 0.5, 0.5439], ["N", 0.6667, 0.8333, 0.5439], ["N", 0.5, 0.0, 0.5439], ["N", 0.6667, 0.3333, 0.5439], ["N", 0.8333, 0.6667, 0.5439], ["N", 0.8333, 0.1667, 0.5439], ["Ga", 0.0, 0.5, 0.501], ["Ga", 0.1667, 0.8333, 0.501], ["Ga", 0.0, 0.0, 0.501], ["Ga", 0.1667, 0.3333, 0.501], ["Ga", 0.3333, 0.6667, 0.501], ["Ga", 0.3333, 0.1667, 0.501], ["Ga", 0.5, 0.5, 0.501], ["Ga", 0.6667, 0.8333, 0.501], ["Ga", 0.5, 0.0, 0.501], ["Ga", 0.6667, 0.3333, 0.501], ["Ga", 0.8333, 0.6667, 0.501], ["Ga", 0.8333, 0.1667, 0.501], ["N", 0.1667, 0.6667, 0.487], ["N", 0.3333, 1.0, 0.487], ["N", 0.1667, 0.1667, 0.487], ["N", 0.3333, 0.5, 0.487], ["N", 0.5, 0.8333, 0.487], ["N", 0.5, 0.3333, 0.487], ["N", 0.6667, 0.6667, 0.487], ["N", 0.8333, 1.0, 0.487], ["N", 0.6667, 0.1667, 0.487], ["N", 0.8333, 0.5, 0.487], ["N", 0.0, 0.8333, 0.487], ["N", 1.0, 0.3333, 0.487], ["Ga", 0.1667, 0.6667, 0.4441], ["Ga", 0.3333, 1.0, 0.4441], ["Ga", 0.1667, 0.1667, 0.4441], ["Ga", 0.3333, 0.5, 0.4441], ["Ga", 0.5, 0.8333, 0.4441], ["Ga", 0.5, 0.3333, 0.4441], ["Ga", 0.6667, 0.6667, 0.4441], ["Ga", 0.8333, 1.0, 0.4441], ["Ga", 0.6667, 0.1667, 0.4441], ["Ga", 0.8333, 0.5, 0.4441], ["Ga", 0.0, 0.8333, 0.4441], ["Ga", 1.0, 0.3333, 0.4441], ["N", 0.0, 0.5, 0.4301], ["N", 0.1667, 0.8333, 0.4301], ["N", 0.0, 0.0, 0.4301], ["N", 0.1667, 0.3333, 0.4301], ["N", 0.3333, 0.6667, 0.4301], ["N", 0.3333, 0.1667, 0.4301], ["N", 0.5, 0.5, 0.4301], ["N", 0.6667, 0.8333, 0.4301], ["N", 0.5, 0.0, 0.4301], ["N", 0.6667, 0.3333, 0.4301], ["N", 0.8333, 0.6667, 0.4301], ["N", 0.8333, 0.1667, 0.4301], ["Ga", 0.0, 0.5, 0.3872], ["Ga", 0.1667, 0.8333, 0.3872], ["Ga", 0.0, 0.0, 0.3872], ["Ga", 0.1667, 0.3333, 0.3872], ["Ga", 0.3333, 0.6667, 0.3872], ["Ga", 0.3333, 0.1667, 0.3872], ["Ga", 0.5, 0.5, 0.3872], ["Ga", 0.6667, 0.8333, 0.3872], ["Ga", 0.5, 0.0, 0.3872], ["Ga", 0.6667, 0.3333, 0.3872], ["Ga", 0.8333, 0.6667, 0.3872], ["Ga", 0.8333, 0.1667, 0.3872], ["N", 0.1667, 0.6667, 0.3731], ["N", 0.3333, 1.0, 0.3731], ["N", 0.1667, 0.1667, 0.3731], ["N", 0.3333, 0.5, 0.3731], ["N", 0.5, 0.8333, 0.3731], ["N", 0.5, 0.3333, 0.3731], ["N", 0.6667, 0.6667, 0.3731], ["N", 0.8333, 1.0, 0.3731], ["N", 0.6667, 0.1667, 0.3731], ["N", 0.8333, 0.5, 0.3731], ["N", 0.0, 0.8333, 0.3731], ["N", 1.0, 0.3333, 0.3731], ["H", 0.3333, 1.0, 0.3508], ["H", 0.1667, 0.1667, 0.3508], ["H", 0.3333, 0.5, 0.3508], ["H", 0.5, 0.8333, 0.3508], ["H", 0.6667, 0.6667, 0.3508], ["H", 0.6667, 0.1667, 0.3508], ["H", 0.8333, 0.5, 0.3508], ["H", 0.0, 0.8333, 0.3508], ["H", 1.0, 0.3333, 0.3508], ["Ga", 0.9999, 0.4908, 0.9987], ["Ga", 0.1612, 0.8277, 0.9988], ["Ga", 0.9985, 0.9949, 0.9986], ["Ga", 0.1648, 0.3216, 0.9975], ["Ga", 0.3309, 0.6641, 0.0092], ["Ga", 0.3333, 0.163, 0.0014], ["Ga", 0.5025, 0.4934, 0.0012], ["Ga", 0.6641, 0.8294, 0.9994], ["Ga", 0.4963, 0.9972, 0.0003], ["Ga", 0.6649, 0.3288, 0.9996], ["Ga", 0.8333, 0.6631, 0.9987], ["Ga", 0.8367, 0.1653, 0.998], ["N", 0.1624, 0.6614, 0.0144], ["N", 0.3286, 0.9938, 0.014], ["N", 0.1654, 0.16, 0.0142], ["N", 0.3325, 0.4951, 0.0127], ["N", 0.4995, 0.8311, 0.0151], ["N", 0.4994, 0.3286, 0.0157], ["N", 0.6661, 0.6632, 0.0137], ["N", 0.8315, 0.9961, 0.0131], ["N", 0.6674, 0.1631, 0.0132], ["N", 0.8343, 0.4956, 0.0129], ["N", 0.9978, 0.829, 0.014], ["N", 0.0031, 0.3285, 0.0136], ["Ga", 0.1633, 0.6662, 0.0576], ["Ga", 0.3323, 0.9991, 0.0567], ["Ga", 0.1659, 0.1653, 0.0566], ["Ga", 0.3327, 0.4965, 0.0573], ["Ga", 0.5026, 0.8356, 0.058], ["Ga", 0.5003, 0.3322, 0.0575], ["Ga", 0.6677, 0.6669, 0.0565], ["Ga", 0.8339, 0.0003, 0.056], ["Ga", 0.6677, 0.1669, 0.0562], ["Ga", 0.8332, 0.4996, 0.056], ["Ga", 0.9995, 0.8333, 0.0563], ["Ga", 0.0002, 0.3323, 0.0562], ["N", 0.0, 0.5, 0.0709], ["N", 0.1667, 0.8333, 0.0709], ["N", 0.0, 0.0, 0.0709], ["N", 0.1667, 0.3333, 0.0709], ["N", 0.3333, 0.6667, 0.0709], ["N", 0.3333, 0.1667, 0.0709], ["N", 0.5, 0.5, 0.0709], ["N", 0.6667, 0.8333, 0.0709], ["N", 0.5, 0.0, 0.0709], ["N", 0.6667, 0.3333, 0.0709], ["N", 0.8333, 0.6667, 0.0709], ["N", 0.8333, 0.1667, 0.0709], ["Ga", 0.0, 0.5, 0.1138], ["Ga", 0.1667, 0.8333, 0.1138], ["Ga", 0.0, 0.0, 0.1138], ["Ga", 0.1667, 0.3333, 0.1138], ["Ga", 0.3333, 0.6667, 0.1138], ["Ga", 0.3333, 0.1667, 0.1138], ["Ga", 0.5, 0.5, 0.1138], ["Ga", 0.6667, 0.8333, 0.1138], ["Ga", 0.5, 0.0, 0.1138], ["Ga", 0.6667, 0.3333, 0.1138], ["Ga", 0.8333, 0.6667, 0.1138], ["Ga", 0.8333, 0.1667, 0.1138], ["N", 0.1667, 0.6667, 0.1278], ["N", 0.3333, 1.0, 0.1278], ["N", 0.1667, 0.1667, 0.1278], ["N", 0.3333, 0.5, 0.1278], ["N", 0.5, 0.8333, 0.1278], ["N", 0.5, 0.3333, 0.1278], ["N", 0.6667, 0.6667, 0.1278], ["N", 0.8333, 1.0, 0.1278], ["N", 0.6667, 0.1667, 0.1278], ["N", 0.8333, 0.5, 0.1278], ["N", 0.0, 0.8333, 0.1278], ["N", 1.0, 0.3333, 0.1278], ["Ga", 0.1667, 0.6667, 0.1707], ["Ga", 0.3333, 1.0, 0.1707], ["Ga", 0.1667, 0.1667, 0.1707], ["Ga", 0.3333, 0.5, 0.1707], ["Ga", 0.5, 0.8333, 0.1707], ["Ga", 0.5, 0.3333, 0.1707], ["Ga", 0.6667, 0.6667, 0.1707], ["Ga", 0.8333, 1.0, 0.1707], ["Ga", 0.6667, 0.1667, 0.1707], ["Ga", 0.8333, 0.5, 0.1707], ["Ga", 0.0, 0.8333, 0.1707], ["Ga", 1.0, 0.3333, 0.1707], ["N", 0.0, 0.5, 0.1848], ["N", 0.1667, 0.8333, 0.1848], ["N", 0.0, 0.0, 0.1848], ["N", 0.1667, 0.3333, 0.1848], ["N", 0.3333, 0.6667, 0.1848], ["N", 0.3333, 0.1667, 0.1848], ["N", 0.5, 0.5, 0.1848], ["N", 0.6667, 0.8333, 0.1848], ["N", 0.5, 0.0, 0.1848], ["N", 0.6667, 0.3333, 0.1848], ["N", 0.8333, 0.6667, 0.1848], ["N", 0.8333, 0.1667, 0.1848], ["Ga", 0.0, 0.5, 0.2276], ["Ga", 0.1667, 0.8333, 0.2276], ["Ga", 0.0, 0.0, 0.2276], ["Ga", 0.1667, 0.3333, 0.2276], ["Ga", 0.3333, 0.6667, 0.2276], ["Ga", 0.3333, 0.1667, 0.2276], ["Ga", 0.5, 0.5, 0.2276], ["Ga", 0.6667, 0.8333, 0.2276], ["Ga", 0.5, 0.0, 0.2276], ["Ga", 0.6667, 0.3333, 0.2276], ["Ga", 0.8333, 0.6667, 0.2276], ["Ga", 0.8333, 0.1667, 0.2276], ["N", 0.1667, 0.6667, 0.2417], ["N", 0.3333, 1.0, 0.2417], ["N", 0.1667, 0.1667, 0.2417], ["N", 0.3333, 0.5, 0.2417], ["N", 0.5, 0.8333, 0.2417], ["N", 0.5, 0.3333, 0.2417], ["N", 0.6667, 0.6667, 0.2417], ["N", 0.8333, 1.0, 0.2417], ["N", 0.6667, 0.1667, 0.2417], ["N", 0.8333, 0.5, 0.2417], ["N", 0.0, 0.8333, 0.2417], ["N", 1.0, 0.3333, 0.2417], ["H", 0.3333, 1.0, 0.264], ["H", 0.1667, 0.1667, 0.264], ["H", 0.3333, 0.5, 0.264], ["H", 0.5, 0.8333, 0.264], ["H", 0.6667, 0.6667, 0.264], ["H", 0.6667, 0.1667, 0.264], ["H", 0.8333, 0.5, 0.264], ["H", 0.0, 0.8333, 0.264], ["H", 1.0, 0.3333, 0.264], ["O", 0.0318, 0.9938, 0.655], ["O", 0.9877, 0.8934, 0.8975], ["O", 0.2132, 0.7464, 0.8339], ["O", 0.3656, 0.7148, 0.657], ["O", 0.0845, 0.1951, 0.8975], ["O", 0.2841, 0.0144, 0.8997], ["Tb", 0.6144, 0.6453, 0.6867], ["Tb", 0.1708, 0.1091, 0.9279], ["O", 0.3448, 0.1946, 0.6574], ["Tb", 0.4159, 0.946, 0.7497], ["O", 0.1817, 0.4222, 0.7582], ["O", 0.0139, 0.4829, 0.9586], ["Tb", 0.0428, 0.3297, 0.9278], ["O", 0.7726, 0.6281, 0.8038], ["O", 0.4799, 0.9732, 0.9611], ["O", 0.1264, 0.4544, 0.8289], ["O", 0.9011, 0.618, 0.8525], ["Tb", 0.1164, 0.8451, 0.8678], ["O", 0.695, 0.6859, 0.8496], ["Tb", 0.2298, 0.5909, 0.8697], ["Tb", 0.8281, 0.0708, 0.8007], ["O", 0.1751, 0.487, 0.7025], ["O", 0.0795, 0.9635, 0.7264], ["Si", 0.4955, 0.3247, 0.9474], ["Tb", 0.4394, 0.1515, 0.8658], ["Tb", 0.1372, 0.9961, 0.8006], ["O", 0.4611, 0.8113, 0.9097], ["Tb", 0.1887, 0.5943, 0.7902], ["O", 0.6034, 0.4457, 0.704], ["O", 0.8364, 0.6683, 0.9586], ["Si", 0.7138, 0.9385, 0.7467], ["O", 0.493, 0.4656, 0.9605], ["O", 0.881, 0.0548, 0.7492], ["O", 0.8158, 0.2597, 0.7993], ["O", 0.684, 0.3304, 0.8585], ["O", 0.2941, 0.6858, 0.7424], ["O", 0.4722, 0.5058, 0.6541], ["O", 0.8248, 0.7673, 0.7119], ["O", 0.6908, 0.8363, 0.7738], ["Tb", 0.203, 0.0043, 0.6826], ["Tb", 0.6044, 0.4866, 0.879], ["Si", 0.8571, 0.6005, 0.7777], ["O", 0.3078, 0.2288, 0.7162], ["O", 0.9131, 0.3546, 0.8839], ["O", 0.9497, 0.7574, 0.7631], ["Tb", 0.3147, 0.8753, 0.9276], ["O", 0.6416, 0.1714, 0.9025], ["Si", 0.357, 0.8703, 0.8183], ["O", 0.6546, 0.8832, 0.7139], ["O", 0.9692, 0.5598, 0.791], ["O", 0.9976, 0.9863, 0.9586], ["O", 0.1406, 0.3462, 0.6502], ["O", 0.0048, 0.5255, 0.658], ["Tb", 0.2929, 0.3592, 0.6799], ["Tb", 0.473, 0.3695, 0.7485], ["O", 0.7689, 0.4624, 0.9073], ["Tb", 0.2763, 0.3314, 0.819], ["Tb", 0.1154, 0.1833, 0.7425], ["O", 0.7775, 0.9671, 0.9017], ["Tb", 0.9488, 0.0339, 0.8668], ["O", 0.2668, 0.2017, 0.7794], ["O", 0.6745, 0.8334, 0.656], ["O", 0.6314, 0.3238, 0.9602], ["O", 0.1737, 0.8356, 0.6546], ["O", 0.6113, 0.6598, 0.9056], ["O", 0.1468, 0.7975, 0.9592], ["Si", 0.8361, 0.7001, 0.8357], ["O", 0.0395, 0.135, 0.8167], ["Tb", 0.5976, 0.8201, 0.8731], ["O", 0.6395, 0.8177, 0.9592], ["Tb", 0.5351, 0.9096, 0.6741], ["O", 0.362, 0.9254, 0.7033], ["O", 0.1727, 0.2979, 0.9582], ["O", 0.234, 0.0466, 0.8417], ["Tb", 0.8274, 0.5291, 0.686], ["O", 0.7475, 0.9598, 0.8399], ["Si", 0.9669, 0.7976, 0.7279], ["O", 0.8156, 0.122, 0.6567], ["O", 0.4301, 0.3414, 0.8504], ["O", 0.143, 0.7051, 0.8985], ["O", 0.4601, 0.9791, 0.8421], ["O", 0.4254, 0.6424, 0.8486], ["Tb", 0.5596, 0.685, 0.8077], ["O", 0.6415, 0.0305, 0.7576], ["Tb", 0.8747, 0.9826, 0.6832], ["Tb", 0.9669, 0.6122, 0.9324], ["O", 0.7373, 0.4766, 0.7587], ["O", 0.0418, 0.1899, 0.6994], ["O", 0.2984, 0.9293, 0.791], ["O", 0.8052, 0.3257, 0.7088], ["O", 0.6985, 0.3531, 0.655], ["Tb", 0.8191, 0.827, 0.9318], ["O", 0.2471, 0.5098, 0.9117], ["O", 0.8475, 0.1733, 0.9579], ["O", 0.3558, 0.1822, 0.9606], ["O", 0.0243, 0.7052, 0.7118], ["O", 0.5106, 0.0622, 0.6526], ["Tb", 0.5388, 0.2311, 0.6862], ["O", 0.4107, 0.5272, 0.7215], ["O", 0.7889, 0.6553, 0.6559], ["O", 0.521, 0.1864, 0.7415], ["O", 0.438, 0.4868, 0.7889], ["Si", 0.7538, 0.3251, 0.8905], ["Tb", 0.6644, 0.0299, 0.9336], ["Tb", 0.192, 0.6919, 0.685], ["O", 0.4675, 0.3203, 0.9124], ["Tb", 0.4466, 0.6197, 0.9343], ["O", 0.9604, 0.8602, 0.833], ["Tb", 0.9653, 0.3198, 0.6787], ["Tb", 0.8972, 0.4146, 0.8335], ["O", 0.4137, 0.7838, 0.7982], ["Tb", 0.7387, 0.273, 0.7534], ["Si", 0.2715, 0.5341, 0.7319]]}, "definitions": "The barrier for holes is the channel's valence edge less the insulator's, and that for electrons is the insulator's conduction edge less the channel's. By our own rule, the glass's valence edge passes over one filled level for every 20 anions, which in oxides usually puts it 0.2 to 0.7 eV under the highest, and with nitrogen can put it further. Its conduction edge passes over up to as many empty levels that are spread over fewer than ten atoms.", "run_times": ["r²SCAN and HSE06 on the channel's crystal in our DFT code (4 atoms): 11 s on 16 vCPUs (Intel Xeon).", "melt, quench and vibrations of the glass with PET-MAD, 6 runs (104 atoms): 1,886 to 2,023 s each on 4 vCPUs (AMD EPYC).", "r²SCAN relaxation of the glass in our DFT code, 6 runs (104 atoms): 145 to 637 s each on 16 vCPUs (AMD EPYC, Intel Xeon).", "levels of the glass in our DFT code, once with HSE06 and twice with dielectric-dependent PBE0, 6 runs (104 atoms): 287 to 531 s each on 16 vCPUs (Intel Xeon).", "melt and quench of the insulator on the channel with PET-MAD, 10 runs (281 atoms): 754 to 1,422 s each on 16 vCPUs (AMD EPYC, Intel Xeon).", "r²SCAN relaxation of the stack in our DFT code, 10 runs (371 atoms): 387 to 1,198 s each on 16 vCPUs (Intel Xeon)."]}